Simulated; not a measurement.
{"formula": "Ac2NCl3", "space_group": "Ibam", "property": "Bader charges", "method": {"name": "r²SCAN+rVV10, with Bader's analysis of the density", "program": "our DFT code", "known_error": "In our tests on over 100 crystals, our DFT code's and VASP's mean charges of an element differed by 0.01 e in the median, and by about 0.3 e at most, in perchlorates, where our DFT code's match a calculation with all the electrons."}, "notes": ["A Bader charge is not an oxidation state: in a salt it's usually smaller, and in an alloy it also counts how the atoms share the space.", "Our own script averages the atoms' charges, and gives any maximum of the density on a bond between two like atoms of a non-metal or metalloid to those atoms.", "The values leave out spin–orbit coupling.", "The remaining notes are on the crystal's structure and ground state.", "The gap of a halide in r²SCAN+rVV10 is typically 25 to 35% too narrow, by our tests."], "structure": {"cell": {"a": 7.02, "b": 14.273, "c": 6.32}, "sites": [["Ac", "8j", 0.1802, 0.0957, 0], ["N", "4a", 0, 0, 0.25], ["Cl", "4b", 0.5, 0, 0.25], ["Cl", "8j", 0.2035, 0.8077, 0]], "relaxed_in": "r²SCAN+rVV10", "starting_structure": "a calculated one, made by putting other elements into a structure from the Materials Project or the Crystallography Open Database and relaxing it with the learned potential PET-OMat"}, "values": {"mean_charges_e": {"Ac": 2.14, "N": -1.84, "Cl": -0.81}, "mean_basin_volumes_Å3": {"Ac": 24.6, "N": 16.3, "Cl": 30.9}}, "ground_state": {"method": "r²SCAN+rVV10", "program": "our DFT code", "energy_above_hull_meV_per_atom": 0, "magnetic_order": "none"}, "run_times": {"this_property": ["Our DFT code, r²SCAN+rVV10 single point with Bader charges (12 atoms, 128 k-points): 76 s on 4 vCPUs (Intel Xeon)."]}}